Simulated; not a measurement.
{"formula": "U4Tc7Si6", "space_group": "Im-3m", "property": "surface energy and work function", "of": {"face": "(1 0 0)", "terminations": ["Si, with U4Tc2 at 0.51 Å beneath it as cut", "Tc5Si4, with Si at 1.54 Å beneath it as cut"]}, "method": {"name": "r²SCAN on a slab", "program": "dft", "known_error": "In our r²SCAN tests on four faces of Fe and Ni, work functions were 0.25 to 1.0 eV too low, and Fe's mean surface energy matched measurement; other magnets' are untested."}, "notes": ["The slab was started in the crystal's magnetic order, and no other was tried at the face.", "Its f electrons can settle in other orbitals than the crystal's, which isn't checked directly. In our tests that moved a metal's surface energy by about 0.1 J/m², and made an oxide's far too high.", "The surface stress is rough: in our test on one face of a metal, it went from 0.8 to 1.9 N/m with the mesh and the thickness.", "The moments are sizes, for each element's outermost atoms, however deep those lie. Each is within a sphere whose radius is about 0.4 of its atom's shortest bond, so a change in that bond at the face changes the value by that alone.", "The cut breaks 13.4 Tc–Si (2.56 Å), 11.9 U–Si (2.94 Å), 11.9 U–Tc (2.90 Å) and 6.0 Tc–Tc (2.90 Å) bonds per nm², for the two new faces together.", "The slab's two sides differ, so its energy and stress are their means, and any pair of numbers is in the order of the terminations.", "The slab is bare and stoichiometric. A learned potential (PET-OMat) chose its cut and starting positions, from which r²SCAN relaxed it, with its middle held. A reconstruction may have been missed, and no other thickness was tried.", "The values leave out spin–orbit coupling.", "The remaining notes are on the crystal's structure and ground state.", "A partly filled 5f shell has several states in r²SCAN, and a calculation can end in one that is up to 0.1 eV per atom above the lowest, with another gap and another ranking of the magnetic orders. In our tests, r²SCAN's volumes for metals with moments on uranium ran from 4% too small to 7% too large.", "DFT can miss strong correlation in the 5f bands of uranium, so the real states at the Fermi level may be quite different.", "r²SCAN can give a metal moments that are too large, or that the real one lacks, and can choose the wrong order."], "caution": "Some of these results are doubtful; see the notes after them.", "structure": {"cell": {"a": 8.198}, "sites": [["U", "8c", 0.25, 0.25, 0.25], ["Tc", "2a", 0, 0, 0], ["Tc", "12d", 0.25, 0, 0.5], ["Si", "12e", 0.3123, 0, 0]], "relaxed_in": "r²SCAN", "starting_structure": "a calculated one from the Materials Project", "slab": {"atoms": 51, "thickness_A": 12.3, "surface_cell": {"a": 8.2, "b": 8.2, "gamma": 90.0}}}, "values": {"mean_surface_energy_J_per_m2": 2.42, "work_function_eV": [3.74, 4.49], "mean_tensile_surface_stress_averaged_over_directions_N_per_m": 2.9, "outer_atoms_move_out_from_slab_middle_A": [{"Si": -0.02}, {"Tc": {"least": -0.29, "greatest": 0.01}, "Si": 0.14}], "moment_within_spheres_of_topmost_atoms_μB": [{"U": 1.84}, {"U": 0.96}], "their_moment_within_spheres_in_the_crystal_μB": [{"U": 0.95}, {"U": 0.95}]}, "ground_state": {"method": "r²SCAN", "program": "dft", "energy_above_hull_meV_per_atom": 0, "magnetic_order": "ferromagnetic"}, "notes_on_the_results": {"notes": ["Those differ slightly, which adds to the error of any difference between the runs, and can by itself fail a check.", "Another cut of this face gives 2.31 J/m², as the mean of its two sides.", "The remaining notes are on the crystal's structure and ground state.", "The ground state's moments on uranium are the spins alone, without the orbital moments that spin–orbit coupling brings. The real moments on uranium, and their order, may be quite different, and in many such metals they vanish.", "Spin–orbit coupling takes the ground state's density of states at the Fermi level from 0.49 to 0.72 per eV per atom. So large a change may come from a sharp peak, and is then unreliable.", "Spin–orbit coupling takes the ground state's largest spin moment from 0.98 to 0.58 μB."]}, "run_times": {"this_property": ["The learned potential PET-OMat, first guess at the structure, which DFT may not use (17 atoms): 12 s on 4 vCPUs (AMD EPYC).", "The learned potential PET-OMat, screening and relaxations of candidate slabs, 4 runs: from 53 s (at most 96 atoms, 1 face) to 1.7 min (at most 128 atoms, 1 face) on 16 vCPUs, summing to 5.7 min.", "r²SCAN relaxation in a fixed cell, 5 runs (spin-polarised, cell with vacuum): from 2.5 min (34 atoms, 36 k-points, 5 steps) to 24 min (68 atoms, 18 k-points, 9 steps) on 16 vCPUs, summing to 41 min.", "r²SCAN single point, with its SCF unconverged (85 atoms, 25 k-points, spin-polarised, cell with vacuum): 61 min on 16 vCPUs (AMD EPYC).", "r²SCAN single point (85 atoms, 25 k-points, spin-polarised, cell with vacuum): 3.5 h on 32 vCPUs (Intel Xeon).", "r²SCAN single point, 8 runs (spin-polarised): from 78 s (17 atoms, 768 k-points) to 9.0 min (68 atoms, 32 k-points, cell with vacuum) on 16 vCPUs, summing to 32 min.", "Together these used 148 vCPU-hours.", "These runs were for 5 cuts of its faces together."]}}